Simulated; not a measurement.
{"formula": "Zr3C2", "space_group": "Fddd", "property": "Bader charges", "method": {"name": "r²SCAN, with Bader's analysis of the density", "program": "our DFT code", "known_error": "In our tests on over 100 crystals, our DFT code's and VASP's mean charges of an element differed by 0.01 e in the median, and by about 0.3 e at most, in perchlorates, where our DFT code's match a calculation with all the electrons."}, "notes": ["Sites are numbered by element in the order of the structure's list, and are given only where an element's atoms differ by 0.05 e or more.", "A Bader charge is not an oxidation state: in a salt it's usually smaller, and in an alloy it also counts how the atoms share the space.", "Our own script averages the atoms' charges, and gives any maximum of the density on a bond between two like atoms of a non-metal or metalloid to those atoms.", "Electrons between the atoms, as in an electride, count as an atom's unless the density has a maximum there."], "values": {"mean_charges_e": {"Zr": 1.48, "C": -2.21}, "charges_of_unlike_sites_e": {"Zr1": 1.4, "Zr2": 1.51}, "mean_basin_volumes_Å3": {"Zr": 16.1, "C": 15.3}}, "structure": {"origin_choice": 2, "cell": {"a": 6.649, "b": 9.473, "c": 19.99}, "sites": [["Zr", "16e", 0.3645, 0.125, 0.125], ["Zr", "32h", 0.1182, 0.3653, 0.2051], ["C", "16g", 0.125, 0.125, 0.0424], ["C", "16g", 0.125, 0.125, 0.3747]], "relaxed_in": "r²SCAN", "starting_structure": "a calculated one from the Open Quantum Materials Database"}, "ground_state": {"method": "r²SCAN", "program": "our DFT code", "energy_above_hull_meV_per_atom": 0, "magnetic_order": "none"}, "run_times": {"this_property": ["Our DFT code, r²SCAN single point with Bader charges (20 atoms, 288 k-points): 17 s on 16 vCPUs (AMD EPYC)."]}}